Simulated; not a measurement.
{"material": "Nb₆C₅ on Ge(001)", "family": "metallic compounds on silicon and germanium", "design": {"semiconductor": "Ge", "face": "(001)", "contact": "Nb6C5"}, "name": "Nb₆C₅ on Ge(001)", "semiconductor": "Ge", "semiconductor_face": "(001)", "contact": "Nb6C5", "contact_structure": "relaxed from COD 1536531", "contact_space_group": "C2/m", "spin": "none, so any magnetic order is left out", "terminating_element": null, "segregated_element": null, "method": "Periodic cells of alternating semiconductor and contact, each with two interfaces and its own orientation of the contact, which takes the strain. The learned potential PET-MAD chose each cell's endings and arrangement. Our DFT code then relaxed all but the semiconductor's middle in r²SCAN (PAW, 480 eV). A barrier joins r²SCAN's Fermi level to the bulk's HSE06 band edges through the electrostatic potential in that middle, with spin–orbit coupling in the valence edge. It and the interface energy are means of the cell's two interfaces. The interface energy is against the bulk semiconductor and the strained contact, whose strain energy is the learned potential's, at the chemical potentials given, which are in the middle of any range that is left free, and against the pure element for any added atoms. That with no reservoir has each cell at the potentials that favour it least, of those that the two crystals allow. A relaxation has settled once its forces are under 0.12 eV/Å and the next step promises under 0.03 eV, or once they are under 0.35 eV/Å and two steps have gained under 0.03 eV.", "check_against_measurements": {"summary": "This method failed its comparison with measurements on such contacts. Against published barriers of 12 compound contacts on Si and Ge, half of them sputtered nitrides and most with one reading, it was 0.30 eV off (root mean square). The difference between two contacts was 0.36 eV off, which is worse than the 0.26 eV of predicting none, and had the right sign in only 7 of 18 pairs that differ by 0.2 eV or more. Three of the nitrides, including the worst miss, had an amorphous layer at the interface, which the calculation lacks, but it fails without them too. SiGe and interface energies are unchecked. So these values are this method's, and aren't known to be a real contact's.", "properties": {}}, "known_limit": "In the comparison with measurements, six of the seven contacts on Ge whose electron barriers were calculated under 0.35 eV measure 0.49 to 0.60 eV. So a low calculated electron barrier on Ge, or a high one for holes, is probably not a real contact's.", "notes": ["every interface is clean and at 0 K; the search lets the outer 3 to 4 Å of each crystal mix, which for a reactive metal can take up most or all of the contact, as that may be only 11 Å thick", "the search is short and can miss the lowest arrangement, and the barriers have no image lowering or band bending", "the k-mesh is shifted to leave out the zone's centre, so states at a band's very edge aren't sampled; a negative barrier means that the Fermi level lies in the band, and its size is rough", "VASP supplied the band edges' small steps from the k-mesh to the true extrema, and the spin–orbit shift"], "electron_barrier_eV": 0.52, "hole_barrier_eV": 0.13, "hse06_band_gap_eV": 0.65, "interface_energy_J_per_m2": 1.04, "interface_energy_with_no_reservoir_J_per_m2": 1.6, "values_are": "means over the cells", "cells_without_a_result": 0, "barrier_standard_error_eV": 0.1, "barrier_standard_error_is": "from the 0.14 eV by which such a contact's cells usually scatter", "chemical_potentials_against_the_elements_eV": {"Ge": 0.0, "Nb": -0.69, "C": -0.83}, "cells": [{"contact_face": "(001)", "contact_strains_percent": [3.4, -0.3], "area_angstrom2": 80.5, "formula": "C39Ge93Nb54", "electron_barrier_eV": 0.53, "hole_barrier_eV": 0.13, "interface_energy_J_per_m2": 0.9, "k_mesh": [6, 2, 1], "largest_force_eV_per_angstrom": 0.107, "relaxation_settled": true, "thickest_mixed_layer_angstrom": 0.0, "contact_atoms": 93, "contact_atoms_over_3.6_angstrom_from_the_semiconductors": 69, "structure_from_the_learned_potential": {"lattice_angstrom": [[4.013, 4.013, 0.0], [-12.04, 8.027, 0.0], [6.651, -2.33, 41.02]], "species": ["Nb", "Nb", "Nb", "Nb", "Nb", "Nb", "Nb", "Nb", "Nb", "C", "C", "C", "C", "C", "C", "C", "C", "C", "Nb", "Nb", "Nb", "Nb", "Nb", "Nb", "Nb", "Nb", "Nb", "Ge", "Ge", "Ge", "Ge", "Ge", "Ge", "Ge", "Ge", "Ge", "Ge", "Ge", "Ge", "Ge", "Ge", "Ge", "Ge", "Ge", "Ge", "Ge", "Ge", "Ge", "Ge", "Ge", "Ge", "Ge", "Ge", "Ge", "Ge", "Ge", "Ge", "Ge", "Ge", "Ge", "Ge", "Ge", "Ge", "Ge", "Ge", "Ge", "Ge", "Ge", "Ge", "Ge", "Ge", "Ge", "Ge", "Ge", "Ge", "Ge", "Ge", "Ge", "Ge", "Ge", "Ge", "Ge", "Ge", "Ge", "Ge", "Ge", "Ge", "Ge", "Ge", "Ge", "Ge", "Ge", "Ge", "Ge", "Ge", "Ge", "Ge", "Ge", "Ge", "Ge", "Ge", "Ge", "Ge", "Ge", "Ge", "Ge", "Ge", "Ge", "Ge", "Ge", "Ge", "Ge", "Ge", "Ge", "Ge", "Ge", "Ge", "Ge", "Ge", "Ge", "Nb", "Nb", "Nb", "Nb", "Nb", "Nb", "Nb", "Nb", "Nb", "C", "C", "C", "C", "C", "C", "C", "C", "C", "Nb", "Nb", "Nb", "Nb", "Nb", "Nb", "Nb", "Nb", "Nb", "C", "C", "C", "C", "C", "C", "Nb", "Nb", "Nb", "Nb", "Nb", "Nb", "Nb", "Nb", "Nb", "C", "C", "C", "C", "C", "C", "C", "C", "C", "Nb", "Nb", "Nb", "Nb", "Nb", "Nb", "Nb", "Nb", "Nb", "C", "C", "C", "C", "C", "C"], "cartesian_positions_angstrom": [[-7.48, 7.456, -16.665], [-4.472, 8.455, -16.664], [-0.081, 3.824, -16.645], [-5.427, 5.154, -16.644], [-3.142, 3.116, -16.637], [-9.806, 9.805, -16.631], [-0.765, 0.765, -16.633], [-6.773, 10.501, -16.629], [-2.117, 6.122, -16.63], [-5.782, 7.018, -15.413], [-8.941, 6.112, -15.392], [-1.329, 2.57, -15.386], [1.823, 3.447, -15.376], [-2.654, 7.914, -15.379], [-3.572, 4.795, -15.366], [-8.011, 9.263, -15.359], [-11.148, 8.367, -15.358], [-0.462, 5.696, -15.347], [1.356, 5.236, -14.299], [-9.335, 7.92, -14.267], [-3.986, 6.609, -14.256], [-7.16, 5.69, -14.252], [-6.239, 8.745, -14.188], [-1.798, 4.319, -14.18], [0.461, 2.166, -14.176], [-4.894, 3.478, -14.141], [-8.446, 11.046, -14.124], [-5.537, 5.846, -12.202], [-9.912, 9.75, -12.158], [-6.319, 10.437, -12.161], [-2.021, 6.039, -12.137], [-0.612, 0.85, -12.113], [-3.31, 2.658, -12.101], [-0.013, 4.038, -12.076], [-4.325, 8.479, -12.025], [-7.755, 7.426, -12.018], [-1.839, 2.052, -10.191], [-5.204, 5.986, -9.796], [-9.364, 10.007, -9.783], [-2.678, 6.022, -9.783], [-6.824, 10.101, -9.793], [1.99, 4.084, -8.639], [-6.012, 8.043, -8.615], [-1.973, 3.978, -8.582], [-1.985, 8.025, -8.519], [-10.061, 8.036, -8.476], [0.018, 4.026, -7.152], [-4.022, 8.118, -7.121], [-8.004, 7.945, -7.113], [-3.978, 3.91, -7.11], [3.958, 4.113, -7.105], [-0.001, 2.058, -5.667], [-8.024, 6.023, -5.632], [-8.028, 10.042, -5.731], [0.004, 5.978, -5.66], [-4.011, 6.016, -5.738], [-6.02, 10.033, -4.257], [-2.007, 6.02, -4.257], [-6.02, 6.02, -4.257], [2.007, 2.007, -4.257], [-2.007, 2.007, -4.257], [-10.033, 8.027, -2.838], [-2.007, 8.027, -2.838], [-6.02, 8.027, -2.838], [2.007, 4.013, -2.838], [-2.007, 4.013, -2.838], [-4.013, 8.027, -1.419], [0.0, 4.013, -1.419], [-4.013, 4.013, -1.419], [-8.027, 8.027, -1.419], [4.013, 4.013, -1.419], [-8.027, 6.02, 0.0], [0.0, 6.02, 0.0], [-4.013, 6.02, 0.0], [-8.027, 10.033, 0.0], [0.0, 2.007, 0.0], [-2.007, 6.02, 1.419], [2.007, 2.007, 1.419], [-2.007, 2.007, 1.419], [-6.02, 6.02, 1.419], [-6.02, 10.033, 1.419], [-2.007, 8.027, 2.838], [2.007, 4.013, 2.838], [-2.007, 4.013, 2.838], [-6.02, 8.027, 2.838], [-10.033, 8.027, 2.838], [0.0, 4.013, 4.257], [-8.027, 8.027, 4.257], [4.013, 4.013, 4.257], [-4.013, 4.013, 4.257], [-4.013, 8.027, 4.257], [0.045, 6.016, 5.657], [-8.032, 10.037, 5.736], [-0.053, 2.007, 5.671], [-4.011, 6.019, 5.735], [-8.029, 6.019, 5.633], [-1.905, 5.987, 7.097], [1.908, 2.065, 7.107], [-5.934, 10.023, 7.121], [-6.11, 6.034, 7.12], [-2.025, 1.981, 7.157], [-10.048, 8.066, 8.489], [-2.004, 8.003, 8.507], [-1.978, 3.987, 8.566], [-6.035, 8.028, 8.614], [1.907, 4.024, 8.651], [-4.018, 4.673, 9.775], [-8.088, 8.857, 9.792], [-8.02, 11.395, 9.789], [-3.975, 7.203, 9.781], [-0.089, 3.803, 10.216], [-5.348, 9.727, 11.98], [-1.936, 2.05, 12.036], [-6.416, 6.447, 12.074], [-0.646, 5.34, 12.085], [1.187, 2.546, 12.105], [-3.982, 3.993, 12.126], [-11.706, 7.939, 12.16], [-8.319, 8.371, 12.174], [-3.75, 7.539, 12.175], [-8.978, 10.446, 14.126], [-4.561, 5.97, 14.16], [-2.256, 3.796, 14.164], [-9.876, 7.321, 14.176], [0.85, 4.638, 14.191], [-1.403, 6.886, 14.216], [-7.65, 5.137, 14.236], [-0.098, 1.543, 14.259], [-6.719, 8.23, 14.305], [-3.623, 2.44, 15.334], [-2.743, 5.566, 15.346], [-10.313, 9.124, 15.359], [-7.206, 10.029, 15.377], [2.616, 4.185, 15.369], [-5.858, 4.65, 15.378], [-0.505, 3.342, 15.379], [-8.082, 6.915, 15.393], [-4.95, 7.766, 15.399], [-3.985, 4.296, 16.619], [-8.642, 8.698, 16.632], [-7.634, 11.694, 16.632], [-3.276, 7.342, 16.633], [-1.955, 2.005, 16.626], [-0.937, 5.022, 16.629], [1.364, 2.956, 16.633], [-6.278, 6.338, 16.658], [-5.323, 9.663, 16.656], [-4.508, 6.007, 17.942], [0.837, 4.681, 17.932], [-9.866, 7.36, 17.943], [-8.963, 10.469, 17.941], [-7.623, 5.11, 17.948], [-2.271, 3.779, 17.93], [-4.837, 7.778, 19.245], [-3.5, 2.43, 19.233], [-10.187, 9.116, 19.242], [-7.2, 10.143, 19.243], [-5.862, 4.789, 19.249], [-0.512, 3.455, 19.236], [-8.161, 6.818, 19.324], [-2.811, 5.48, 19.314], [2.539, 4.144, 19.314], [-8.518, 8.694, 20.51], [-3.168, 7.355, 20.51], [-1.83, 2.008, 20.499], [-5.396, 9.582, 20.511], [-4.057, 4.232, 20.507], [1.293, 2.895, 20.505], [-6.286, 6.46, 20.514], [-0.933, 5.124, 20.501], [-11.638, 7.796, 20.509], [-6.643, 8.337, 21.7], [-1.293, 6.998, 21.697], [0.044, 1.649, 21.693], [-3.591, 9.024, 21.778], [-2.255, 3.676, 21.765], [-8.942, 10.362, 21.776], [-9.97, 7.374, 21.778], [-4.618, 6.038, 21.778], [0.735, 4.7, 21.763], [-5.842, 4.689, 23.078], [-0.492, 3.351, 23.064], [-7.186, 10.037, 23.081], [-10.296, 9.133, 23.074], [-4.936, 7.801, 23.081], [-3.607, 2.45, 23.068]]}, "structure_relaxed_in_r2scan": {"lattice_angstrom": [[4.013, 4.013, 0.0], [-12.04, 8.027, 0.0], [6.66, -2.229, 40.951]], "species": ["Nb", "Nb", "Nb", "Nb", "Nb", "Nb", "Nb", "Nb", "Nb", "C", "C", "C", "C", "C", "C", "C", "C", "C", "Nb", "Nb", "Nb", "Nb", "Nb", "Nb", "Nb", "Nb", "Nb", "Ge", "Ge", "Ge", "Ge", "Ge", "Ge", "Ge", "Ge", "Ge", "Ge", "Ge", "Ge", "Ge", "Ge", "Ge", "Ge", "Ge", "Ge", "Ge", "Ge", "Ge", "Ge", "Ge", "Ge", "Ge", "Ge", "Ge", "Ge", "Ge", "Ge", "Ge", "Ge", "Ge", "Ge", "Ge", "Ge", "Ge", "Ge", "Ge", "Ge", "Ge", "Ge", "Ge", "Ge", "Ge", "Ge", "Ge", "Ge", "Ge", "Ge", "Ge", "Ge", "Ge", "Ge", "Ge", "Ge", "Ge", "Ge", "Ge", "Ge", "Ge", "Ge", "Ge", "Ge", "Ge", "Ge", "Ge", "Ge", "Ge", "Ge", "Ge", "Ge", "Ge", "Ge", "Ge", "Ge", "Ge", "Ge", "Ge", "Ge", "Ge", "Ge", "Ge", "Ge", "Ge", "Ge", "Ge", "Ge", "Ge", "Ge", "Ge", "Ge", "Ge", "Nb", "Nb", "Nb", "Nb", "Nb", "Nb", "Nb", "Nb", "Nb", "C", "C", "C", "C", "C", "C", "C", "C", "C", "Nb", "Nb", "Nb", "Nb", "Nb", "Nb", "Nb", "Nb", "Nb", "C", "C", "C", "C", "C", "C", "Nb", "Nb", "Nb", "Nb", "Nb", "Nb", "Nb", "Nb", "Nb", "C", "C", "C", "C", "C", "C", "C", "C", "C", "Nb", "Nb", "Nb", "Nb", "Nb", "Nb", "Nb", "Nb", "Nb", "C", "C", "C", "C", "C", "C"], "cartesian_positions_angstrom": [[-7.478, 7.372, -16.63], [-4.477, 8.375, -16.615], [-0.11, 3.711, -16.613], [-5.447, 5.053, -16.613], [-3.14, 3.035, -16.598], [-9.812, 9.706, -16.599], [-0.762, 0.664, -16.614], [-6.774, 10.398, -16.61], [-2.123, 6.028, -16.591], [-5.783, 6.921, -15.385], [-8.951, 6.031, -15.362], [-1.353, 2.455, -15.387], [1.809, 3.351, -15.359], [-2.676, 7.82, -15.353], [-3.578, 4.683, -15.315], [-8.013, 9.163, -15.34], [-11.148, 8.273, -15.333], [-0.473, 5.594, -15.332], [1.341, 5.128, -14.304], [-9.343, 7.812, -14.247], [-3.996, 6.495, -14.237], [-7.168, 5.598, -14.197], [-6.259, 8.634, -14.11], [-1.774, 4.2, -14.078], [0.433, 2.054, -14.154], [-4.904, 3.351, -14.104], [-8.404, 10.968, -14.111], [-5.62, 5.896, -12.132], [-9.977, 10.25, -12.046], [-6.272, 10.378, -12.142], [-2.203, 6.055, -12.128], [-0.85, 0.831, -12.138], [-3.244, 2.646, -12.101], [-0.043, 3.871, -11.985], [-4.198, 8.293, -11.985], [-7.804, 7.565, -11.971], [-1.938, 2.014, -10.084], [-5.225, 5.997, -9.743], [-9.353, 10.005, -9.708], [-2.694, 6.022, -9.742], [-6.81, 10.068, -9.788], [1.999, 4.051, -8.551], [-6.021, 8.038, -8.578], [-1.993, 3.98, -8.549], [-1.99, 8.023, -8.501], [-10.053, 7.997, -8.477], [0.002, 4.028, -7.115], [-4.024, 8.124, -7.103], [-8.011, 7.948, -7.094], [-3.993, 3.926, -7.079], [3.989, 4.115, -7.071], [-0.004, 2.056, -5.649], [-8.024, 6.025, -5.618], [-8.029, 10.039, -5.725], [0.004, 5.99, -5.645], [-4.014, 6.028, -5.731], [-6.02, 10.033, -4.257], [-2.007, 6.02, -4.257], [-6.02, 6.02, -4.257], [2.007, 2.007, -4.257], [-2.007, 2.007, -4.257], [-10.033, 8.027, -2.838], [-2.007, 8.027, -2.838], [-6.02, 8.027, -2.838], [2.007, 4.013, -2.838], [-2.007, 4.013, -2.838], [-4.013, 8.027, -1.419], [0.0, 4.013, -1.419], [-4.013, 4.013, -1.419], [-8.027, 8.027, -1.419], [4.013, 4.013, -1.419], [-8.027, 6.02, 0.0], [0.0, 6.02, 0.0], [-4.013, 6.02, 0.0], [-8.027, 10.033, 0.0], [0.0, 2.007, 0.0], [-2.007, 6.02, 1.419], [2.007, 2.007, 1.419], [-2.007, 2.007, 1.419], [-6.02, 6.02, 1.419], [-6.02, 10.033, 1.419], [-2.007, 8.027, 2.838], [2.007, 4.013, 2.838], [-2.007, 4.013, 2.838], [-6.02, 8.027, 2.838], [-10.033, 8.027, 2.838], [0.0, 4.013, 4.257], [-8.027, 8.027, 4.257], [4.013, 4.013, 4.257], [-4.013, 4.013, 4.257], [-4.013, 8.027, 4.257], [0.038, 6.013, 5.644], [-8.031, 10.039, 5.73], [-0.039, 2.01, 5.662], [-4.016, 6.018, 5.726], [-8.031, 6.017, 5.611], [-1.913, 5.99, 7.071], [1.917, 2.039, 7.096], [-5.933, 10.025, 7.09], [-6.115, 6.025, 7.088], [-2.018, 1.991, 7.126], [-9.999, 8.045, 8.494], [-1.997, 8.002, 8.481], [-1.979, 3.992, 8.542], [-6.017, 8.024, 8.549], [1.952, 4.027, 8.599], [-4.021, 4.68, 9.741], [-8.027, 8.826, 9.781], [-7.992, 11.379, 9.746], [-3.981, 7.218, 9.708], [-0.047, 3.939, 10.123], [-5.683, 9.756, 11.961], [-1.855, 2.008, 11.984], [-6.313, 6.199, 11.983], [-0.73, 5.297, 12.108], [1.157, 2.806, 12.154], [-4.026, 4.105, 12.118], [-11.982, 7.959, 12.12], [-8.278, 8.273, 12.136], [-4.027, 7.685, 12.072], [-9.002, 10.461, 14.13], [-4.526, 5.978, 14.123], [-2.218, 3.809, 14.09], [-9.872, 7.346, 14.122], [0.873, 4.661, 14.201], [-1.344, 6.906, 14.241], [-7.644, 5.17, 14.167], [-0.063, 1.56, 14.269], [-6.69, 8.256, 14.254], [-3.609, 2.475, 15.355], [-2.698, 5.579, 15.333], [-10.314, 9.137, 15.353], [-7.195, 10.037, 15.341], [2.642, 4.212, 15.386], [-5.835, 4.678, 15.335], [-0.476, 3.358, 15.373], [-8.067, 6.941, 15.37], [-4.943, 7.795, 15.37], [-3.949, 4.338, 16.6], [-8.639, 8.703, 16.601], [-7.62, 11.702, 16.619], [-3.265, 7.373, 16.597], [-1.939, 2.021, 16.624], [-0.927, 5.021, 16.621], [1.375, 2.969, 16.643], [-6.263, 6.36, 16.606], [-5.29, 9.694, 16.618], [-4.482, 6.035, 17.914], [0.866, 4.698, 17.923], [-9.839, 7.369, 17.929], [-8.942, 10.483, 17.922], [-7.604, 5.14, 17.915], [-2.259, 3.804, 17.924], [-4.813, 7.793, 19.203], [-3.483, 2.447, 19.203], [-10.179, 9.129, 19.202], [-7.181, 10.165, 19.205], [-5.842, 4.817, 19.201], [-0.492, 3.47, 19.205], [-8.155, 6.828, 19.306], [-2.802, 5.485, 19.301], [2.546, 4.146, 19.311], [-8.502, 8.694, 20.481], [-3.147, 7.361, 20.475], [-1.818, 2.009, 20.479], [-5.384, 9.599, 20.479], [-4.042, 4.239, 20.476], [1.305, 2.902, 20.482], [-6.275, 6.485, 20.471], [-0.932, 5.144, 20.472], [-11.641, 7.808, 20.486], [-6.626, 8.356, 21.647], [-1.279, 7.015, 21.652], [0.057, 1.666, 21.655], [-3.586, 9.026, 21.748], [-2.25, 3.683, 21.75], [-8.944, 10.359, 21.757], [-9.969, 7.38, 21.76], [-4.608, 6.045, 21.752], [0.733, 4.708, 21.751], [-5.838, 4.686, 23.036], [-0.486, 3.349, 23.031], [-7.181, 10.042, 23.041], [-10.304, 9.136, 23.044], [-4.94, 7.807, 23.032], [-3.608, 2.46, 23.027]]}}, {"contact_face": "(001)", "contact_strains_percent": [3.5, -0.5], "area_angstrom2": 80.5, "formula": "C39Ge81Nb56", "electron_barrier_eV": 0.52, "hole_barrier_eV": 0.13, "interface_energy_J_per_m2": 1.19, "k_mesh": [6, 2, 1], "largest_force_eV_per_angstrom": 0.107, "relaxation_settled": true, "thickest_mixed_layer_angstrom": 0.7, "contact_atoms": 95, "contact_atoms_over_3.6_angstrom_from_the_semiconductors": 69, "structure_from_the_learned_potential": {"lattice_angstrom": [[4.013, 4.013, 0.0], [-12.04, 8.027, 0.0], [-7.161, 1.773, 37.545]], "species": ["Nb", "Nb", "Nb", "Nb", "Nb", "Nb", "Nb", "Nb", "Nb", "C", "C", "C", "C", "C", "C", "C", "C", "C", "Nb", "Nb", "Nb", "Nb", "Nb", "Nb", "Nb", "Nb", "Nb", "Ge", "Ge", "Ge", "Ge", "Ge", "Ge", "Ge", "Ge", "Nb", "Ge", "Ge", "Ge", "Ge", "Ge", "Ge", "Ge", "Ge", "Ge", "Ge", "Ge", "Ge", "Ge", "Ge", "Ge", "Ge", "Ge", "Ge", "Ge", "Ge", "Ge", "Ge", "Ge", "Ge", "Ge", "Ge", "Ge", "Ge", "Ge", "Ge", "Ge", "Ge", "Ge", "Ge", "Ge", "Ge", "Ge", "Ge", "Ge", "Ge", "Ge", "Ge", "Ge", "Ge", "Ge", "Ge", "Ge", "Ge", "Ge", "Ge", "Ge", "Ge", "Ge", "Ge", "Ge", "Ge", "Ge", "Ge", "Ge", "Ge", "Ge", "Ge", "Ge", "Ge", "Ge", "Nb", "Ge", "Ge", "Ge", "Ge", "Ge", "Ge", "Ge", "Ge", "Nb", "Nb", "Nb", "Nb", "Nb", "Nb", "Nb", "Nb", "Nb", "C", "C", "C", "C", "C", "C", "C", "C", "C", "Nb", "Nb", "Nb", "Nb", "Nb", "Nb", "Nb", "Nb", "Nb", "C", "C", "C", "C", "C", "C", "Nb", "Nb", "Nb", "Nb", "Nb", "Nb", "Nb", "Nb", "Nb", "C", "C", "C", "C", "C", "C", "C", "C", "C", "Nb", "Nb", "Nb", "Nb", "Nb", "Nb", "Nb", "Nb", "Nb", "C", "C", "C", "C", "C", "C"], "cartesian_positions_angstrom": [[-2.461, 6.912, -14.951], [-3.457, 3.918, -14.949], [-7.795, 8.261, -14.918], [-4.8, 9.268, -14.915], [-1.1, 1.536, -14.911], [-0.145, 4.859, -14.926], [-10.873, 7.535, -14.896], [1.902, 2.565, -14.891], [-5.505, 6.231, -14.906], [-5.133, 4.354, -13.705], [-2.038, 5.239, -13.698], [-2.902, 2.082, -13.673], [-9.636, 8.799, -13.637], [-7.335, 6.592, -13.642], [-6.489, 9.666, -13.63], [0.245, 2.982, -13.632], [-4.28, 7.47, -13.631], [3.317, 3.877, -13.608], [-1.584, 3.448, -12.614], [-6.912, 4.76, -12.58], [-9.131, 7.023, -12.506], [-0.678, 6.585, -12.528], [-8.294, 10.087, -12.482], [-3.816, 5.674, -12.45], [0.617, 1.191, -12.412], [1.522, 4.342, -12.438], [-6.05, 7.941, -12.409], [-3.306, 3.874, -10.616], [-2.384, 6.787, -10.479], [-0.326, 5.004, -10.46], [-4.273, 9.605, -10.408], [-6.795, 10.797, -10.369], [-1.028, 1.872, -10.315], [1.948, 2.204, -10.243], [-5.637, 5.929, -10.256], [-8.13, 8.278, -10.001], [-5.694, 8.134, -8.982], [1.982, 4.14, -8.731], [-1.744, 3.822, -8.687], [-5.916, 4.113, -8.474], [-10.248, 8.274, -8.449], [-7.993, 8.022, -7.254], [-3.994, 8.043, -7.136], [-3.84, 3.978, -7.126], [3.846, 4.031, -7.052], [0.112, 4.004, -7.051], [-0.001, 2.005, -5.641], [-8.037, 6.056, -5.73], [-8.022, 9.985, -5.721], [0.004, 6.029, -5.668], [-4.002, 6.008, -5.71], [-6.02, 10.033, -4.257], [-2.007, 6.02, -4.257], [-6.02, 6.02, -4.257], [2.007, 2.007, -4.257], [-2.007, 2.007, -4.257], [-10.033, 8.027, -2.838], [-2.007, 8.027, -2.838], [-6.02, 8.027, -2.838], [2.007, 4.013, -2.838], [-2.007, 4.013, -2.838], [-4.013, 8.027, -1.419], [0.0, 4.013, -1.419], [-4.013, 4.013, -1.419], [-8.027, 8.027, -1.419], [4.013, 4.013, -1.419], [-8.027, 6.02, 0.0], [0.0, 6.02, 0.0], [-4.013, 6.02, 0.0], [-8.027, 10.033, 0.0], [0.0, 2.007, 0.0], [-2.007, 6.02, 1.419], [2.007, 2.007, 1.419], [-2.007, 2.007, 1.419], [-6.02, 6.02, 1.419], [-6.02, 10.033, 1.419], [-2.007, 8.027, 2.838], [2.007, 4.013, 2.838], [-2.007, 4.013, 2.838], [-6.02, 8.027, 2.838], [-10.033, 8.027, 2.838], [0.0, 4.013, 4.257], [-8.027, 8.027, 4.257], [4.013, 4.013, 4.257], [-4.013, 4.013, 4.257], [-4.013, 8.027, 4.257], [-0.048, 6.032, 5.787], [-7.983, 10.022, 5.655], [-0.062, 2.012, 5.662], [-3.924, 6.008, 5.735], [-8.013, 6.025, 5.644], [-10.051, 9.996, 6.959], [-6.007, 6.065, 7.038], [-5.97, 9.985, 7.082], [-2.012, 1.944, 7.213], [-2.012, 6.043, 7.33], [-10.31, 8.044, 8.388], [1.957, 3.812, 8.55], [-6.129, 8.02, 8.642], [-6.406, 4.514, 8.923], [-1.846, 3.562, 9.136], [-2.12, 6.078, 9.959], [3.849, 3.911, 10.138], [0.649, 5.836, 10.332], [0.335, 2.949, 10.284], [-4.359, 4.37, 10.348], [-4.381, 7.412, 10.383], [-7.482, 6.6, 10.392], [-9.243, 8.725, 10.456], [-6.467, 9.76, 10.5], [-1.622, 3.484, 12.327], [-6.884, 4.802, 12.393], [0.708, 1.267, 12.368], [-8.223, 10.196, 12.418], [-0.703, 6.639, 12.485], [-5.998, 7.937, 12.5], [1.516, 4.391, 12.5], [-9.114, 7.041, 12.544], [-3.768, 5.745, 12.556], [-1.125, 1.72, 13.533], [-0.26, 4.793, 13.583], [2.0, 2.599, 13.603], [-5.584, 6.138, 13.643], [-4.64, 9.258, 13.64], [-3.326, 3.93, 13.633], [-7.801, 8.41, 13.641], [-10.926, 7.517, 13.626], [-2.464, 7.076, 13.675], [0.116, 2.941, 14.827], [3.434, 3.93, 14.856], [-1.903, 5.232, 14.883], [-2.912, 2.242, 14.88], [-7.255, 6.582, 14.899], [-6.547, 9.651, 14.891], [-9.61, 8.958, 14.882], [-5.208, 4.298, 14.906], [-4.244, 7.603, 14.924], [-0.661, 6.583, 16.192], [0.66, 1.249, 16.171], [-6.021, 7.936, 16.202], [-6.932, 4.823, 16.208], [-1.587, 3.475, 16.176], [-8.279, 10.189, 16.177], [-5.699, 6.161, 17.5], [-0.355, 4.816, 17.486], [-11.06, 7.505, 17.48], [-2.375, 7.122, 17.511], [-1.045, 1.774, 17.488], [-7.734, 8.468, 17.496], [-3.344, 3.799, 17.563], [2.001, 2.468, 17.548], [-4.681, 9.156, 17.573], [-2.021, 5.241, 18.748], [3.323, 3.908, 18.739], [-7.373, 6.583, 18.75], [-2.92, 2.119, 18.755], [-9.614, 8.816, 18.744], [-4.252, 7.474, 18.768], [-5.146, 4.35, 18.776], [0.197, 3.014, 18.762], [-6.493, 9.705, 18.762], [-3.827, 5.79, 19.961], [1.519, 4.455, 19.951], [-9.184, 7.133, 19.938], [-0.782, 6.48, 20.022], [0.55, 1.139, 20.011], [-6.133, 7.823, 20.015], [-1.474, 3.439, 20.022], [-8.167, 10.13, 20.01], [-6.819, 4.772, 20.034], [-0.244, 4.773, 21.33], [-10.95, 7.449, 21.308], [-5.58, 6.104, 21.329], [-2.487, 7.008, 21.336], [-1.162, 1.673, 21.324], [-7.853, 8.347, 21.312]]}, "structure_relaxed_in_r2scan": {"lattice_angstrom": [[4.013, 4.013, 0.0], [-12.04, 8.027, 0.0], [-7.216, 1.769, 37.562]], "species": ["Nb", "Nb", "Nb", "Nb", "Nb", "Nb", "Nb", "Nb", "Nb", "C", "C", "C", "C", "C", "C", "C", "C", "C", "Nb", "Nb", "Nb", "Nb", "Nb", "Nb", "Nb", "Nb", "Nb", "Ge", "Ge", "Ge", "Ge", "Ge", "Ge", "Ge", "Ge", "Nb", "Ge", "Ge", "Ge", "Ge", "Ge", "Ge", "Ge", "Ge", "Ge", "Ge", "Ge", "Ge", "Ge", "Ge", "Ge", "Ge", "Ge", "Ge", "Ge", "Ge", "Ge", "Ge", "Ge", "Ge", "Ge", "Ge", "Ge", "Ge", "Ge", "Ge", "Ge", "Ge", "Ge", "Ge", "Ge", "Ge", "Ge", "Ge", "Ge", "Ge", "Ge", "Ge", "Ge", "Ge", "Ge", "Ge", "Ge", "Ge", "Ge", "Ge", "Ge", "Ge", "Ge", "Ge", "Ge", "Ge", "Ge", "Ge", "Ge", "Ge", "Ge", "Ge", "Ge", "Ge", "Ge", "Nb", "Ge", "Ge", "Ge", "Ge", "Ge", "Ge", "Ge", "Ge", "Nb", "Nb", "Nb", "Nb", "Nb", "Nb", "Nb", "Nb", "Nb", "C", "C", "C", "C", "C", "C", "C", "C", "C", "Nb", "Nb", "Nb", "Nb", "Nb", "Nb", "Nb", "Nb", "Nb", "C", "C", "C", "C", "C", "C", "Nb", "Nb", "Nb", "Nb", "Nb", "Nb", "Nb", "Nb", "Nb", "C", "C", "C", "C", "C", "C", "C", "C", "C", "Nb", "Nb", "Nb", "Nb", "Nb", "Nb", "Nb", "Nb", "Nb", "C", "C", "C", "C", "C", "C"], "cartesian_positions_angstrom": [[-2.452, 6.954, -14.956], [-3.446, 3.941, -14.951], [-7.799, 8.277, -14.909], [-4.793, 9.297, -14.913], [-1.109, 1.539, -14.927], [-0.131, 4.898, -14.93], [-10.842, 7.571, -14.888], [1.891, 2.588, -14.89], [-5.473, 6.282, -14.891], [-5.105, 4.403, -13.698], [-2.012, 5.267, -13.724], [-2.902, 2.118, -13.698], [-9.625, 8.819, -13.642], [-7.307, 6.631, -13.656], [-6.485, 9.71, -13.647], [0.25, 3.015, -13.64], [-4.226, 7.508, -13.634], [3.32, 3.907, -13.621], [-1.571, 3.47, -12.654], [-6.887, 4.826, -12.587], [-9.113, 7.05, -12.472], [-0.662, 6.603, -12.533], [-8.297, 10.121, -12.52], [-3.785, 5.72, -12.44], [0.637, 1.212, -12.424], [1.522, 4.396, -12.418], [-5.977, 8.008, -12.394], [-3.264, 3.86, -10.582], [-2.318, 6.807, -10.465], [-0.442, 4.837, -10.495], [-4.23, 9.612, -10.4], [-6.769, 10.64, -10.364], [-1.013, 1.87, -10.275], [1.959, 2.148, -10.247], [-5.583, 5.905, -10.288], [-8.165, 8.276, -9.913], [-5.713, 8.149, -9.012], [1.952, 4.09, -8.748], [-1.876, 3.752, -8.557], [-5.911, 4.155, -8.461], [-10.265, 8.129, -8.389], [-8.068, 7.992, -7.192], [-4.011, 8.034, -7.158], [-3.894, 3.967, -7.054], [3.804, 4.028, -7.04], [0.083, 4.029, -7.086], [0.008, 2.025, -5.655], [-8.047, 6.026, -5.715], [-8.034, 9.98, -5.709], [-0.001, 6.011, -5.641], [-4.009, 6.017, -5.691], [-6.02, 10.033, -4.257], [-2.007, 6.02, -4.257], [-6.02, 6.02, -4.257], [2.007, 2.007, -4.257], [-2.007, 2.007, -4.257], [-10.033, 8.027, -2.838], [-2.007, 8.027, -2.838], [-6.02, 8.027, -2.838], [2.007, 4.013, -2.838], [-2.007, 4.013, -2.838], [-4.013, 8.027, -1.419], [0.0, 4.013, -1.419], [-4.013, 4.013, -1.419], [-8.027, 8.027, -1.419], [4.013, 4.013, -1.419], [-8.027, 6.02, 0.0], [0.0, 6.02, 0.0], [-4.013, 6.02, 0.0], [-8.027, 10.033, 0.0], [0.0, 2.007, 0.0], [-2.007, 6.02, 1.419], [2.007, 2.007, 1.419], [-2.007, 2.007, 1.419], [-6.02, 6.02, 1.419], [-6.02, 10.033, 1.419], [-2.007, 8.027, 2.838], [2.007, 4.013, 2.838], [-2.007, 4.013, 2.838], [-6.02, 8.027, 2.838], [-10.033, 8.027, 2.838], [0.0, 4.013, 4.257], [-8.027, 8.027, 4.257], [4.013, 4.013, 4.257], [-4.013, 4.013, 4.257], [-4.013, 8.027, 4.257], [0.03, 6.027, 5.749], [-7.963, 10.021, 5.642], [-0.037, 2.008, 5.665], [-3.907, 6.015, 5.704], [-7.987, 6.026, 5.634], [-10.023, 9.984, 6.954], [-5.974, 6.133, 7.028], [-5.943, 9.994, 7.058], [-1.973, 1.927, 7.242], [-1.928, 5.962, 7.22], [-10.32, 8.029, 8.38], [1.972, 3.791, 8.545], [-6.005, 8.062, 8.63], [-6.054, 4.125, 8.38], [-1.894, 3.536, 9.19], [-2.164, 6.022, 9.973], [3.871, 3.896, 10.125], [0.63, 5.86, 10.39], [0.336, 3.035, 10.32], [-4.468, 4.399, 10.378], [-4.116, 7.829, 10.242], [-7.333, 6.63, 10.448], [-9.286, 8.655, 10.491], [-6.535, 9.72, 10.508], [-1.75, 3.428, 12.285], [-6.963, 4.838, 12.458], [0.628, 1.283, 12.373], [-8.287, 10.206, 12.456], [-0.786, 6.642, 12.484], [-6.086, 7.976, 12.54], [1.414, 4.4, 12.552], [-9.186, 7.056, 12.62], [-3.841, 5.79, 12.582], [-1.206, 1.73, 13.568], [-0.323, 4.812, 13.617], [1.916, 2.596, 13.619], [-5.65, 6.171, 13.682], [-4.72, 9.294, 13.696], [-3.412, 3.979, 13.655], [-7.87, 8.428, 13.692], [-10.999, 7.53, 13.664], [-2.533, 7.093, 13.698], [0.022, 2.946, 14.832], [3.36, 3.958, 14.878], [-1.96, 5.268, 14.886], [-2.972, 2.294, 14.909], [-7.309, 6.617, 14.939], [-6.626, 9.672, 14.93], [-9.677, 8.978, 14.914], [-5.28, 4.309, 14.92], [-4.306, 7.641, 14.961], [-0.72, 6.613, 16.223], [0.596, 1.276, 16.199], [-6.08, 7.967, 16.243], [-6.993, 4.845, 16.243], [-1.655, 3.497, 16.207], [-8.358, 10.209, 16.208], [-5.767, 6.172, 17.522], [-0.42, 4.823, 17.493], [-11.118, 7.514, 17.494], [-2.423, 7.133, 17.535], [-1.102, 1.78, 17.515], [-7.792, 8.488, 17.53], [-3.403, 3.819, 17.592], [1.936, 2.495, 17.571], [-4.739, 9.176, 17.603], [-2.085, 5.263, 18.768], [3.256, 3.934, 18.765], [-7.439, 6.606, 18.779], [-2.968, 2.149, 18.78], [-9.674, 8.842, 18.761], [-4.309, 7.493, 18.788], [-5.186, 4.377, 18.79], [0.159, 3.043, 18.773], [-6.538, 9.738, 18.779], [-3.871, 5.811, 19.964], [1.469, 4.49, 19.968], [-9.229, 7.163, 19.959], [-0.834, 6.517, 20.037], [0.506, 1.174, 20.02], [-6.19, 7.866, 20.026], [-1.507, 3.477, 20.042], [-8.21, 10.182, 20.039], [-6.861, 4.805, 20.058], [-0.281, 4.803, 21.34], [-10.985, 7.492, 21.321], [-5.626, 6.132, 21.335], [-2.541, 7.026, 21.343], [-1.209, 1.7, 21.337], [-7.901, 8.379, 21.317]]}}], "notes_on_the_results": {"notes": ["the search could add or remove atoms at the chemical potentials given, as if from a reservoir, and the interface energy includes what that gained; had the two crystals been their only source, with pure elements left over, the same cells would give 1.60 J/m², or less if those elements reacted in turn"]}, "run_times": ["structure search with the learned potential PET-MAD, 7 runs (101 to 217 atoms): 359 to 887 s each on 16 vCPUs (AMD EPYC, Intel Xeon).", "r²SCAN relaxation in our DFT code, 2 runs (176 to 186 atoms): 363 to 763 s each on 16 vCPUs (AMD EPYC).", "r²SCAN single point in our DFT code (186 atoms): 377 s on 60 vCPUs (AMD EPYC).", "r²SCAN single point in our DFT code (176 atoms): 234 s on 60 vCPUs (Intel Xeon)."]}